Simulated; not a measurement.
{"formula": "TiSnSb", "space_group": "Fddd", "property": "Mössbauer parameters", "of": {"nucleus": "121Sb"}, "method": {"name": "r²SCAN", "program": "dft", "known_error": "In our tests its isomer shifts missed 16 measured ones by 0.5 mm/s on average, and its quadrupole couplings missed 83 measured ones of various elements, three of them Sb's, by 10% in the median."}, "notes": ["The parameters are for atoms at rest. Velocities are for the γ ray of 37.13 keV. The coupling is eQVzz, for the ground level's tabulated quadrupole moment Q of −543 mb (Stone, IAEA, INDC(NDS)-0833, 2021).", "The isomer shift is against InSb, from the density at the nucleus by a straight line that is fitted to the measured shifts of 16 sites. In our tests that line put InSb itself at +0.47 mm/s, and not at zero. How well it ranks similar crystals hasn't been tested.", "Spin–orbit coupling is left out, which can move the gradients at and beside Sn and Sb. In our tests it moved some heavy elements' by next to nothing, and Bi's in Bi₂Se₃ by over half.", "The remaining notes are on the crystal's structure and ground state.", "r²SCAN puts grey tin, the reference for Sn, about 0.1 eV per atom too far below white tin, the metal (against the real difference in Mehl et al., arXiv:2010.07168). So a metal's formation energy can be about 0.1 eV too high for each Sn atom, as our fit to measured intermetallics also finds, with a wide scatter. That changes its energy above the hull only where elemental Sn is a competing phase."], "structure": {"origin_choice": 2, "cell": {"a": 5.473, "b": 9.809, "c": 19.508}, "sites": [["Ti", "16g", 0.125, 0.125, 0.2514], ["Sn", "16f", 0.125, 0.2917, 0.125], ["Sb", "16g", 0.125, 0.125, 0.548]], "relaxed_in": "r²SCAN", "starting_structure": "a measured one from the Crystallography Open Database"}, "values": {"sites": {"Sb": {"isomer_shift_mm_per_s": -0.6, "quadrupole_coupling_mm_per_s": 9.18, "Vzz_1e21_V_per_m2": -20.9, "asymmetry": 0.71, "Vzz_axis": "at 32° to its shortest bond (to Ti)"}}}, "ground_state": {"method": "r²SCAN", "program": "dft", "energy_above_hull_meV_per_atom": 49, "magnetic_order": "none"}, "notes_on_the_results": {"notes": ["By Löwdin's projections, Sb's valence shell holds 1.69 s and 3.42 p electrons, of which the p orbital along the axis of Vzz holds 1.27 electrons, and the two across it 1.08 each on average. These counts move charge from anions to cations, so they compare only between sites with like neighbours, and to about 0.03 electron. In our tests an imbalance of under 0.2 electron followed the gradient poorly. In a few test crystals an s electron was worth about −19 mm/s of shift, and a p electron +1."]}, "run_times": {"this_property": ["r²SCAN single point with electric field gradients (12 atoms, 768 k-points): 17 s on 16 vCPUs (AMD EPYC).", "r²SCAN single point with electric field gradients (12 atoms, 324 k-points): 35 s on 4 vCPUs (AMD EPYC).", "r²SCAN single point (12 atoms, 324 k-points): 49 s on 4 vCPUs (AMD EPYC).", "Together these used 10 vCPU-minutes."]}}